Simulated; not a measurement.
{"formula": "V6W5Al", "space_group": "Immm", "property": "optical response and colour of a metal", "method": {"name": "r²SCAN", "program": "dft", "known_error": "In our tests on 21 metals, its reflectance near 633 nm missed the measured one by 4 percentage points in the median, but by 19 to 28 in copper, TiN and AuAl₂, and in an earlier test by 38 in VN."}, "notes": ["The spectrum is that of independent particles, without local fields or spin–orbit coupling. The free electrons' damping isn't calculated, but taken as 0.1 eV. The transitions between bands are smeared by 0.1 eV, and their lifetimes, which would smooth peaks and dips, are left out.", "A reflectance is a flat surface's at normal incidence, and the colour is that of its mirror reflection in daylight. They and ε are means over polarisations. The film is free-standing and has that mean ε, and the sunlight is AM1.5G. The sphere is far smaller than the wavelength, and a value for a range is a mean over photon energy.", "The lowest plasmon is taken as the first energy at which ε₁ rises through zero with an ε₂ under 2, or under 5 if that zero is sharp. The strongest peak of energy loss can lie far higher. Over 8 eV ε₁ often grazes zero, so the plasmon can be many eV wide, and another zero could have counted. Its energy hasn't been tested against measurement."], "structure": {"cell": {"a": 4.312, "b": 6.13, "c": 13.065}, "sites": [["V", "4g", 0, 0.2414, 0], ["V", "8l", 0, 0.2537, 0.3317], ["W", "2b", 0, 0.5, 0.5], ["W", "4i", 0, 0, 0.1685], ["W", "4j", 0.5, 0, 0.3396], ["Al", "2c", 0.5, 0.5, 0]], "relaxed_in": "r²SCAN", "starting_structure": "a guess, made by putting other elements into another crystal's structure, and relaxing or resizing it with learned potentials"}, "values": {"unscreened_plasma_energy_of_free_electrons_eV": 4.23, "least_unscreened_plasma_energy_over_polarisations_eV": 3.92, "polarisation_of_plasmon_and_onset": "along b", "lowest_plasmon_eV": 23.07, "interband_onset_eV": null, "reflectance_percent": {"450 nm": 53, "550 nm": 56, "633 nm": 60, "650 nm": 61}, "permittivity_at_633_nm": {"ε1": -3.3, "ε2": 26}, "interband_ε2": {"0.5 eV": 88, "0.75 eV": 69, "1 eV": 63, "1.25 eV": 52, "1.5 eV": 39, "2 eV": 25, "3 eV": 23, "5 eV": 18}, "plasmonic_quality_−ε1/ε2_at_633_nm": 0.13, "colour_CIELAB": {"L*": 80, "a*": 2, "b*": 3, "C*": 4}, "sunlight_absorbed_by_an_opaque_piece_percent": 36, "daylight_through_a_10_nm_film_percent": 19, "width_of_hyperbolic_range_eV": 0.0, "absorption_of_a_small_sphere_in_water_um2_per_um3": {"400 to 700 nm": 11, "700 to 1350 nm": 3.4}, "mean_interband_ε2_from_800_to_2500_nm": 61}, "ground_state": {"method": "r²SCAN", "program": "dft", "energy_above_hull_meV_per_atom": 38, "magnetic_order": "none"}, "notes_on_the_results": {"notes": ["The free electrons' plasma energy is 4.23 eV (3.9 along a, 4.5 along b and 4.2 along c). The plasmon is given for light polarised along b, where the crystal conducts best. That polarisation's ε₁ first rises through zero at 2.24 eV, but with an ε₂ of 22 that is too damped to count as a plasmon. The lowest zero that is sharp, or has little loss, is the plasmon at 23.07 eV.", "For light polarised along b, the ε₂ of the transitions between bands is already over 1 at 0.3 eV, the lowest energy that is looked at, so no onset is given. A clear window, in which it stays under 1 just above the plasmon, is looked for only where the plasmon lies under 5 eV.", "At 633 nm, depending on the polarisation, it reflects 62% along a, 60% along b and 59% along c, a contrast of 4 points by the unrounded values.", "The absorption of a small sphere of it in water has no strong, clear peak between 0.5 and 5 eV, but rises to 29 μm² per μm³ by 5 eV. The sphere's plasmon needs ε₁ near −3.5 and a small ε₂.", "From 3.04 eV to 3.78 eV, ε₁ is negative for one polarisation and positive for another, and that is the widest of several such stretches. But to count as hyperbolic it has to be larger in size than ε₂ in both, and no such range is 0.05 eV wide. Within that stretch it comes nearest at 3.17 eV, where ε is −1.3 + 23i along a, 1.3 + 22i along b and −0.06 + 20i along c."]}, "run_times": {"this_property": ["r²SCAN single point with independent-particle optics (12 atoms, 360 k-points, 180-point k-mesh for the optics, 186 bands, k·p interpolation between the k-points): 2.9 min on 4 vCPUs (AMD EPYC)."]}}